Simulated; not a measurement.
{"formula": "Ba2MgRh2", "space_group": "Immm", "property": "electric field gradients and quadrupole couplings", "method": {"name": "r²SCAN", "program": "dft", "known_error": "In our tests on 74 crystals, 83 quadrupole couplings of various elements lay typically 10% from the measured ones, and within 25% four times in five, though small ones can be far off."}, "notes": ["The gradients are for atoms at rest. Vzz is the tensor's principal value of largest size. A coupling is the size of eQVzz/h, for the isotope's tabulated quadrupole moment Q (Stone, IAEA, INDC(NDS)-0833, 2021)."], "caution": "Some of these results are doubtful; see the notes after them.", "values": {"sites": {"Ba": {"Vzz_1e21_V_per_m2": -9.75, "asymmetry": 0.38, "isotope": "137Ba", "quadrupole_coupling_size_MHz": 55.6, "highest_NQR_line_MHz": 28.5}, "Mg": {"Vzz_1e21_V_per_m2": 2.78, "asymmetry": 0.74, "Vzz_axis": "along c", "isotope": "25Mg", "quadrupole_coupling_size_MHz": 13.4, "highest_NQR_line_MHz": 3.7}, "Rh": {"Vzz_1e21_V_per_m2": -9.08, "asymmetry": 0.07}}}, "structure": {"cell": {"a": 4.272, "b": 6.22, "c": 9.748}, "sites": [["Ba", "4i", 0, 0, 0.3077], ["Mg", "2b", 0, 0.5, 0.5], ["Rh", "4g", 0, 0.255, 0]], "relaxed_in": "r²SCAN", "starting_structure": "a calculated one from the Alexandria database"}, "ground_state": {"method": "r²SCAN", "program": "dft", "energy_above_hull_meV_per_atom": 65, "magnetic_order": "none"}, "notes_on_the_results": {"notes": ["At Ba and Rh, a coarser mesh of k-points may change the gradient by up to a quarter, or by 0.04 × 10²¹ V/m² where it is small."]}, "run_times": {"this_property": ["r²SCAN single point with electric field gradients (5 atoms, 3,200 k-points): 15 s on 16 vCPUs (AMD EPYC).", "r²SCAN single point with electric field gradients (5 atoms, 1,536 k-points): 28 s on 4 vCPUs (AMD EPYC).", "Together these used 5.9 vCPU-minutes."]}}